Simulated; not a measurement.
{"series": "On fluorinated bixbyite In₂O₃(111), with 3.4 F per nm², HL hands one L to one In atom, and leaves with one of the surface's halogen atoms", "what_changes": "the ligand L", "about": "These values are gathered from the members' own records, and the series may have further members that aren't given here. A pair of members is compared in the methods that have both. The methods disagree on it if two put it in opposite orders, each by more than any stated margin, and it's otherwise too close to tell if one is within that margin. Signs are counted likewise. A percentage is null where the mean size is within the margin. Agreement between methods doesn't show that they're right.", "quantities": [{"quantity": "the barrier from the lowest earlier minimum on the surface to the saddle, in eV", "methods_and_checks": ["A model of a step in thermal atomic layer etching. Materials and reagents are varied systematically, so this pair needn't be a known or workable etch. A star marks what is bound to the surface. Each gas is the one written molecule, though some would condense or form dimers, as those of Al and Ga do strongly. Plane-wave PAW DFT on slabs in the DFT code, with no zero-point terms. A learned potential proposed the structures, r²SCAN+rVV10 converged them, and any other method is a single point on those. This sort missed our check against the temperatures at which chlorosilanes begin to exchange Cl for F on fluoride powders, which tests only an order. Over 14 cases, the path's highest point over the free reagent in r²SCAN+rVV10 put 16 of 22 like pairs (73%) in the measured order, where the mark was 75% and chance gives 50%. No other reagent or sort of surface was tested. Si(CH₃)₄, which doesn't react, lay above SiCl₄ on 5 of the 5 fluorides that have both values, where the mark was 5 of 6. No single step's measured barrier was found. RPBE has no dispersion term, so can put a state that dispersion binds, as it does a large adsorbed molecule, far too high. The methods' agreement is therefore also counted without it. A search with twice the effort and another seed led DFT to a highest saddle or a product over 0.1 eV lower in 8 of 28 repeated cases (by up to 1.19 eV), and to another sort of outcome in 3. On bare oxides alone, it found a lower one in 4 of 7. "], "members": [{"member": "Br", "note": "F* + HBr → Br* + HF. H goes to a bridging F of the same In atom. Another pose relaxed to a reacted state, so there may be an easier way. Its own record lists a doubt. It counts from the gas bound at another site.", "r²SCAN+rVV10": 0.66, "HSE06-D3(BJ)": 0.67, "rev-vdW-DF2": 0.66, "RPBE": 0.73, "ωB97M-V": 0.77}, {"member": "Cl", "note": "No reliable value was found."}, {"member": "HCOO", "note": "F* + HCOOH → HCOO* + HF. H goes to a bridging F that isn't bonded to that In atom. Once the gas had left, the ligand moved to another atom. No saddle was found on its path, and the barrier is unknown."}, {"member": "I", "note": "F* + HI → I* + HF. H goes to a bridging F of the same In atom. No path was converged up to one of its minima, so a higher saddle may lie there. Its own record lists a doubt. It counts from the gas bound at another site.", "r²SCAN+rVV10": 0.87, "HSE06-D3(BJ)": 0.88, "rev-vdW-DF2": 0.84, "RPBE": 0.87, "ωB97M-V": 1.01}, {"member": "acac", "note": "F* + Hacac → acac* + HF. acac is acetylacetonate. H goes to a bridging F that isn't bonded to that In atom. Once the gas had left, the ligand moved to another atom. The path rises with no saddle."}, {"member": "hfac", "note": "F* + Hhfac → hfac* + HF. hfac is hexafluoroacetylacetonate. H goes to a bridging F that isn't bonded to that In atom. In the surface after, the ligand is on other atoms. No saddle was found on its path, and the barrier is unknown."}], "agreement": {"margin": 0.03, "all methods but RPBE": {"on_each_member's_sign": {"agree": 2, "disagree": 0}, "on_each_pair's_order": {"agree": 1, "disagree": 0}}, "all methods": {"on_each_member's_sign": {"agree": 2, "disagree": 0}, "on_each_pair's_order": {"agree": 1, "disagree": 0}}, "HSE06-D3(BJ) against r²SCAN+rVV10": {"on_each_member's_sign": {"agree": 2, "disagree": 0}, "on_each_pair's_order": {"agree": 1, "disagree": 0}, "mean_difference": 0.01, "mean_absolute_difference_as_percent_of_the_mean_size": 1.3, "mean_absolute_difference_in_changes_between_members_as_percent_of_their_mean_size": 0.0}, "rev-vdW-DF2 against r²SCAN+rVV10": {"on_each_member's_sign": {"agree": 2, "disagree": 0}, "on_each_pair's_order": {"agree": 1, "disagree": 0}, "mean_difference": -0.015, "mean_absolute_difference_as_percent_of_the_mean_size": 2.0, "mean_absolute_difference_in_changes_between_members_as_percent_of_their_mean_size": 14.3}, "ωB97M-V against r²SCAN+rVV10": {"on_each_member's_sign": {"agree": 2, "disagree": 0}, "on_each_pair's_order": {"agree": 1, "disagree": 0}, "mean_difference": 0.125, "mean_absolute_difference_as_percent_of_the_mean_size": 16.3, "mean_absolute_difference_in_changes_between_members_as_percent_of_their_mean_size": 14.3}, "RPBE against r²SCAN+rVV10": {"on_each_member's_sign": {"agree": 2, "disagree": 0}, "on_each_pair's_order": {"agree": 1, "disagree": 0}, "mean_difference": 0.035, "mean_absolute_difference_as_percent_of_the_mean_size": 4.6, "mean_absolute_difference_in_changes_between_members_as_percent_of_their_mean_size": 33.3}}}, {"quantity": "the largest rise on the whole way from the reactants to the products, any desorption included, in eV", "methods_and_checks": ["A model of a step in thermal atomic layer etching. Materials and reagents are varied systematically, so this pair needn't be a known or workable etch. A star marks what is bound to the surface. Each gas is the one written molecule, though some would condense or form dimers, as those of Al and Ga do strongly. Plane-wave PAW DFT on slabs in the DFT code, with no zero-point terms. A learned potential proposed the structures, r²SCAN+rVV10 converged them, and any other method is a single point on those. This sort missed our check against the temperatures at which chlorosilanes begin to exchange Cl for F on fluoride powders, which tests only an order. Over 14 cases, the path's highest point over the free reagent in r²SCAN+rVV10 put 16 of 22 like pairs (73%) in the measured order, where the mark was 75% and chance gives 50%. No other reagent or sort of surface was tested. Si(CH₃)₄, which doesn't react, lay above SiCl₄ on 5 of the 5 fluorides that have both values, where the mark was 5 of 6. No single step's measured barrier was found. RPBE has no dispersion term, so can put a state that dispersion binds, as it does a large adsorbed molecule, far too high. The methods' agreement is therefore also counted without it. A search with twice the effort and another seed led DFT to a highest saddle or a product over 0.1 eV lower in 8 of 28 repeated cases (by up to 1.19 eV), and to another sort of outcome in 3. On bare oxides alone, it found a lower one in 4 of 7. "], "members": [{"member": "Br", "note": "F* + HBr → Br* + HF. H goes to a bridging F of the same In atom. Another pose relaxed to a reacted state, so there may be an easier way. In r²SCAN+rVV10 it is the leaving molecule's desorption (with any later settling of the surface), after the exchange, from the most strongly bound state that a separate search found, into which no path was calculated. Along the path alone it's 0.66 eV. Its own record lists a doubt.", "r²SCAN+rVV10": 1.13, "HSE06-D3(BJ)": 1.06, "rev-vdW-DF2": 0.92, "RPBE": 0.73, "ωB97M-V": 1.01}, {"member": "Cl", "note": "F* + HCl → Cl* + HF. H goes to a bridging F of the same In atom. Another pose relaxed to a reacted state, so there may be an easier way. Its own record lists a doubt.", "r²SCAN+rVV10": 1.1, "HSE06-D3(BJ)": 1.0, "rev-vdW-DF2": 0.91, "RPBE": 0.67, "ωB97M-V": 1.0}, {"member": "HCOO", "note": "F* + HCOOH → HCOO* + HF. H goes to a bridging F that isn't bonded to that In atom. Once the gas had left, the ligand moved to another atom. No saddle was found on its path, and the barrier is unknown."}, {"member": "I", "note": "F* + HI → I* + HF. H goes to a bridging F of the same In atom. No path was converged up to one of its minima, so a higher saddle may lie there. Its own record lists a doubt.", "r²SCAN+rVV10": 1.12, "HSE06-D3(BJ)": 1.03, "rev-vdW-DF2": 0.93, "RPBE": 0.87, "ωB97M-V": 1.02}, {"member": "acac", "note": "F* + Hacac → acac* + HF. acac is acetylacetonate. H goes to a bridging F that isn't bonded to that In atom. Once the gas had left, the ligand moved to another atom. The path was followed only to where the leaving halogen is still bonded to the surface, so a saddle may follow, and the rise may be larger. No saddle was found on its path. Its own record lists a doubt. It counts from the gas bound at another site.", "r²SCAN+rVV10": 1.51, "HSE06-D3(BJ)": 1.36, "rev-vdW-DF2": 1.35, "RPBE": 0.84, "ωB97M-V": 1.4}, {"member": "hfac", "note": "F* + Hhfac → hfac* + HF. hfac is hexafluoroacetylacetonate. H goes to a bridging F that isn't bonded to that In atom. In the surface after, the ligand is on other atoms. No saddle was found on its path, and the barrier is unknown."}], "agreement": {"margin": 0.03, "all methods but RPBE": {"on_each_member's_sign": {"agree": 4, "disagree": 0}, "on_each_pair's_order": {"agree": 3, "disagree": 0, "too_close_to_tell": 3}}, "all methods": {"on_each_member's_sign": {"agree": 4, "disagree": 0}, "on_each_pair's_order": {"agree": 2, "disagree": 0, "too_close_to_tell": 4}}, "HSE06-D3(BJ) against r²SCAN+rVV10": {"on_each_member's_sign": {"agree": 4, "disagree": 0}, "on_each_pair's_order": {"agree": 3, "disagree": 0, "too_close_to_tell": 3}, "mean_difference": -0.102, "mean_absolute_difference_as_percent_of_the_mean_size": 8.4, "mean_absolute_difference_in_changes_between_members_as_percent_of_their_mean_size": 20.2}, "rev-vdW-DF2 against r²SCAN+rVV10": {"on_each_member's_sign": {"agree": 4, "disagree": 0}, "on_each_pair's_order": {"agree": 3, "disagree": 0, "too_close_to_tell": 3}, "mean_difference": -0.187, "mean_absolute_difference_as_percent_of_the_mean_size": 15.4, "mean_absolute_difference_in_changes_between_members_as_percent_of_their_mean_size": 12.1}, "ωB97M-V against r²SCAN+rVV10": {"on_each_member's_sign": {"agree": 4, "disagree": 0}, "on_each_pair's_order": {"agree": 3, "disagree": 0, "too_close_to_tell": 3}, "mean_difference": -0.108, "mean_absolute_difference_as_percent_of_the_mean_size": 8.8, "mean_absolute_difference_in_changes_between_members_as_percent_of_their_mean_size": 5.6}, "RPBE against r²SCAN+rVV10": {"on_each_member's_sign": {"agree": 4, "disagree": 0}, "on_each_pair's_order": {"agree": 2, "disagree": 0, "too_close_to_tell": 4}, "mean_difference": -0.438, "mean_absolute_difference_as_percent_of_the_mean_size": 36.0, "mean_absolute_difference_in_changes_between_members_as_percent_of_their_mean_size": 104.0}}}, {"quantity": "the saddle's energy from the gas, in eV", "methods_and_checks": ["A model of a step in thermal atomic layer etching. Materials and reagents are varied systematically, so this pair needn't be a known or workable etch. A star marks what is bound to the surface. Each gas is the one written molecule, though some would condense or form dimers, as those of Al and Ga do strongly. Plane-wave PAW DFT on slabs in the DFT code, with no zero-point terms. A learned potential proposed the structures, r²SCAN+rVV10 converged them, and any other method is a single point on those. This sort missed our check against the temperatures at which chlorosilanes begin to exchange Cl for F on fluoride powders, which tests only an order. Over 14 cases, the path's highest point over the free reagent in r²SCAN+rVV10 put 16 of 22 like pairs (73%) in the measured order, where the mark was 75% and chance gives 50%. No other reagent or sort of surface was tested. Si(CH₃)₄, which doesn't react, lay above SiCl₄ on 5 of the 5 fluorides that have both values, where the mark was 5 of 6. No single step's measured barrier was found. RPBE has no dispersion term, so can put a state that dispersion binds, as it does a large adsorbed molecule, far too high. The methods' agreement is therefore also counted without it. A search with twice the effort and another seed led DFT to a highest saddle or a product over 0.1 eV lower in 8 of 28 repeated cases (by up to 1.19 eV), and to another sort of outcome in 3. On bare oxides alone, it found a lower one in 4 of 7. "], "members": [{"member": "Br", "note": "F* + HBr → Br* + HF. H goes to a bridging F of the same In atom. Another pose relaxed to a reacted state, so there may be an easier way. Its own record lists a doubt.", "r²SCAN+rVV10": 0.13, "HSE06-D3(BJ)": 0.12, "rev-vdW-DF2": 0.23, "RPBE": 0.72, "ωB97M-V": 0.26}, {"member": "Cl", "note": "F* + HCl → Cl* + HF. H goes to a bridging F of the same In atom. Another pose relaxed to a reacted state, so there may be an easier way. Its own record lists a doubt.", "r²SCAN+rVV10": 0.09, "HSE06-D3(BJ)": 0.11, "rev-vdW-DF2": 0.2, "RPBE": 0.67, "ωB97M-V": 0.2}, {"member": "HCOO", "note": "F* + HCOOH → HCOO* + HF. H goes to a bridging F that isn't bonded to that In atom. Once the gas had left, the ligand moved to another atom. No saddle was found on its path, and the barrier is unknown."}, {"member": "I", "note": "F* + HI → I* + HF. H goes to a bridging F of the same In atom. No path was converged up to one of its minima, so a higher saddle may lie there. Its own record lists a doubt.", "r²SCAN+rVV10": 0.24, "HSE06-D3(BJ)": 0.18, "rev-vdW-DF2": 0.31, "RPBE": 0.83, "ωB97M-V": 0.41}, {"member": "acac", "note": "F* + Hacac → acac* + HF. acac is acetylacetonate. H goes to a bridging F that isn't bonded to that In atom. Once the gas had left, the ligand moved to another atom. The path rises with no saddle."}, {"member": "hfac", "note": "F* + Hhfac → hfac* + HF. hfac is hexafluoroacetylacetonate. H goes to a bridging F that isn't bonded to that In atom. In the surface after, the ligand is on other atoms. No saddle was found on its path, and the barrier is unknown."}], "agreement": {"margin": 0.03, "all methods but RPBE": {"on_each_member's_sign": {"agree": 3, "disagree": 0}, "on_each_pair's_order": {"agree": 2, "disagree": 0, "too_close_to_tell": 1}}, "all methods": {"on_each_member's_sign": {"agree": 3, "disagree": 0}, "on_each_pair's_order": {"agree": 2, "disagree": 0, "too_close_to_tell": 1}}, "HSE06-D3(BJ) against r²SCAN+rVV10": {"on_each_member's_sign": {"agree": 3, "disagree": 0}, "on_each_pair's_order": {"agree": 2, "disagree": 0, "too_close_to_tell": 1}, "mean_difference": -0.0167, "mean_absolute_difference_as_percent_of_the_mean_size": 19.6, "mean_absolute_difference_in_changes_between_members_as_percent_of_their_mean_size": 53.3}, "rev-vdW-DF2 against r²SCAN+rVV10": {"on_each_member's_sign": {"agree": 3, "disagree": 0}, "on_each_pair's_order": {"agree": 2, "disagree": 0, "too_close_to_tell": 1}, "mean_difference": 0.0933, "mean_absolute_difference_as_percent_of_the_mean_size": 60.9, "mean_absolute_difference_in_changes_between_members_as_percent_of_their_mean_size": 26.7}, "ωB97M-V against r²SCAN+rVV10": {"on_each_member's_sign": {"agree": 3, "disagree": 0}, "on_each_pair's_order": {"agree": 3, "disagree": 0}, "mean_difference": 0.137, "mean_absolute_difference_as_percent_of_the_mean_size": 89.1, "mean_absolute_difference_in_changes_between_members_as_percent_of_their_mean_size": 40.0}, "RPBE against r²SCAN+rVV10": {"on_each_member's_sign": {"agree": 3, "disagree": 0}, "on_each_pair's_order": {"agree": 3, "disagree": 0}, "mean_difference": 0.587, "mean_absolute_difference_as_percent_of_the_mean_size": 382.6, "mean_absolute_difference_in_changes_between_members_as_percent_of_their_mean_size": 6.7}}}, {"quantity": "the adsorption energy, in eV", "methods_and_checks": ["A model of a step in thermal atomic layer etching. Materials and reagents are varied systematically, so this pair needn't be a known or workable etch. A star marks what is bound to the surface. Each gas is the one written molecule, though some would condense or form dimers, as those of Al and Ga do strongly. Plane-wave PAW DFT on slabs in the DFT code, with no zero-point terms. A learned potential proposed the structures, r²SCAN+rVV10 converged them, and any other method is a single point on those. This sort missed our check against the temperatures at which chlorosilanes begin to exchange Cl for F on fluoride powders, which tests only an order. Over 14 cases, the path's highest point over the free reagent in r²SCAN+rVV10 put 16 of 22 like pairs (73%) in the measured order, where the mark was 75% and chance gives 50%. No other reagent or sort of surface was tested. Si(CH₃)₄, which doesn't react, lay above SiCl₄ on 5 of the 5 fluorides that have both values, where the mark was 5 of 6. No single step's measured barrier was found. RPBE has no dispersion term, so can put a state that dispersion binds, as it does a large adsorbed molecule, far too high. The methods' agreement is therefore also counted without it. A search with twice the effort and another seed led DFT to a highest saddle or a product over 0.1 eV lower in 8 of 28 repeated cases (by up to 1.19 eV), and to another sort of outcome in 3. On bare oxides alone, it found a lower one in 4 of 7. "], "members": [{"member": "Br", "note": "F* + HBr → Br* + HF. Its own record lists a doubt.", "r²SCAN+rVV10": -0.53, "HSE06-D3(BJ)": -0.55, "rev-vdW-DF2": -0.43, "RPBE": -0.01, "ωB97M-V": -0.51}, {"member": "Cl", "note": "No reliable value was found."}, {"member": "HCOO", "note": "F* + HCOOH → HCOO* + HF. Once the gas had left, the ligand moved to another atom. Its own record lists a doubt.", "r²SCAN+rVV10": -1.35, "HSE06-D3(BJ)": -1.33, "rev-vdW-DF2": -1.15, "RPBE": -0.6, "ωB97M-V": -1.29}, {"member": "I", "note": "F* + HI → I* + HF. Its own record lists a doubt.", "r²SCAN+rVV10": -0.63, "HSE06-D3(BJ)": -0.7, "rev-vdW-DF2": -0.53, "RPBE": -0.05, "ωB97M-V": -0.61}, {"member": "acac", "note": "F* + Hacac → acac* + HF. acac is acetylacetonate. Once the gas had left, the ligand moved to another atom. Its own record lists a doubt.", "r²SCAN+rVV10": -1.75, "HSE06-D3(BJ)": -1.72, "rev-vdW-DF2": -1.41, "RPBE": -0.22, "ωB97M-V": -1.76}], "agreement": {"margin": 0.03, "all methods but RPBE": {"on_each_member's_sign": {"agree": 4, "disagree": 0}, "on_each_pair's_order": {"agree": 6, "disagree": 0}}, "all methods": {"on_each_member's_sign": {"agree": 3, "disagree": 0, "too_close_to_tell": 1}, "on_each_pair's_order": {"agree": 5, "disagree": 1}}, "HSE06-D3(BJ) against r²SCAN+rVV10": {"on_each_member's_sign": {"agree": 4, "disagree": 0}, "on_each_pair's_order": {"agree": 6, "disagree": 0}, "mean_difference": -0.01, "mean_absolute_difference_as_percent_of_the_mean_size": 3.3, "mean_absolute_difference_in_changes_between_members_as_percent_of_their_mean_size": 7.8}, "rev-vdW-DF2 against r²SCAN+rVV10": {"on_each_member's_sign": {"agree": 4, "disagree": 0}, "on_each_pair's_order": {"agree": 6, "disagree": 0}, "mean_difference": 0.185, "mean_absolute_difference_as_percent_of_the_mean_size": 17.4, "mean_absolute_difference_in_changes_between_members_as_percent_of_their_mean_size": 18.7}, "ωB97M-V against r²SCAN+rVV10": {"on_each_member's_sign": {"agree": 4, "disagree": 0}, "on_each_pair's_order": {"agree": 6, "disagree": 0}, "mean_difference": 0.0225, "mean_absolute_difference_as_percent_of_the_mean_size": 2.6, "mean_absolute_difference_in_changes_between_members_as_percent_of_their_mean_size": 4.8}, "RPBE against r²SCAN+rVV10": {"on_each_member's_sign": {"agree": 3, "disagree": 0, "too_close_to_tell": 1}, "on_each_pair's_order": {"agree": 5, "disagree": 1}, "mean_difference": 0.845, "mean_absolute_difference_as_percent_of_the_mean_size": 79.3, "mean_absolute_difference_in_changes_between_members_as_percent_of_their_mean_size": 73.1}}}, {"quantity": "the reaction energy, in eV", "methods_and_checks": ["A model of a step in thermal atomic layer etching. Materials and reagents are varied systematically, so this pair needn't be a known or workable etch. A star marks what is bound to the surface. Each gas is the one written molecule, though some would condense or form dimers, as those of Al and Ga do strongly. Plane-wave PAW DFT on slabs in the DFT code, with no zero-point terms. A learned potential proposed the structures, r²SCAN+rVV10 converged them, and any other method is a single point on those. This sort missed our check against the temperatures at which chlorosilanes begin to exchange Cl for F on fluoride powders, which tests only an order. Over 14 cases, the path's highest point over the free reagent in r²SCAN+rVV10 put 16 of 22 like pairs (73%) in the measured order, where the mark was 75% and chance gives 50%. No other reagent or sort of surface was tested. Si(CH₃)₄, which doesn't react, lay above SiCl₄ on 5 of the 5 fluorides that have both values, where the mark was 5 of 6. No single step's measured barrier was found. RPBE has no dispersion term, so can put a state that dispersion binds, as it does a large adsorbed molecule, far too high. The methods' agreement is therefore also counted without it. A search with twice the effort and another seed led DFT to a highest saddle or a product over 0.1 eV lower in 8 of 28 repeated cases (by up to 1.19 eV), and to another sort of outcome in 3. On bare oxides alone, it found a lower one in 4 of 7. "], "members": [{"member": "Br", "note": "F* + HBr → Br* + HF. Its own record lists a doubt. ", "r²SCAN+rVV10": -0.57, "HSE06-D3(BJ)": -0.82, "rev-vdW-DF2": -0.54, "RPBE": -0.31, "ωB97M-V": -0.6}, {"member": "Cl", "note": "F* + HCl → Cl* + HF. Its own record lists a doubt. ", "r²SCAN+rVV10": -0.39, "HSE06-D3(BJ)": -0.57, "rev-vdW-DF2": -0.37, "RPBE": -0.18, "ωB97M-V": -0.43}, {"member": "HCOO", "note": "F* + HCOOH → HCOO* + HF. Once the gas had left, the ligand moved to another atom. A first search with the ligand held on the reacting atom put it 0.5 eV higher in r²SCAN+rVV10. Its own record lists a doubt.", "r²SCAN+rVV10": -0.56, "HSE06-D3(BJ)": -0.65, "rev-vdW-DF2": -0.4, "RPBE": -0.03, "ωB97M-V": -0.6}, {"member": "I", "note": "F* + HI → I* + HF. Its own record lists a doubt. ", "r²SCAN+rVV10": -0.63, "HSE06-D3(BJ)": -0.97, "rev-vdW-DF2": -0.6, "RPBE": -0.32, "ωB97M-V": -0.67}, {"member": "acac", "note": "F* + Hacac → acac* + HF. acac is acetylacetonate. The surface after is in the lowest form that was found with the ligand on that atom, and not the path's own. In that form, 1 of the surface's own F has gone to a new site, and that state's energy includes this, on which the methods can differ much. r²SCAN+rVV10 chose that product, and in RPBE the path's own is lower. Its own record lists a doubt.", "r²SCAN+rVV10": -0.32, "rev-vdW-DF2": -0.16, "RPBE": 0.74, "HSE06-D3(BJ)": -0.42, "ωB97M-V": -0.42}, {"member": "hfac", "note": "F* + Hhfac → hfac* + HF. hfac is hexafluoroacetylacetonate. In the surface after, the ligand is on other atoms. A first search with the ligand held on the reacting atom put it 0.7 eV higher in r²SCAN+rVV10. Its own record lists a doubt.", "r²SCAN+rVV10": -0.77, "HSE06-D3(BJ)": -0.72, "rev-vdW-DF2": -0.43, "RPBE": 0.58, "ωB97M-V": -0.81}], "agreement": {"margin": 0.03, "all methods but RPBE": {"on_each_member's_sign": {"agree": 6, "disagree": 0}, "on_each_pair's_order": {"agree": 9, "disagree": 2, "too_close_to_tell": 4}}, "all methods": {"on_each_member's_sign": {"agree": 3, "disagree": 2, "too_close_to_tell": 1}, "on_each_pair's_order": {"agree": 7, "disagree": 5, "too_close_to_tell": 3}}, "HSE06-D3(BJ) against r²SCAN+rVV10": {"on_each_member's_sign": {"agree": 6, "disagree": 0}, "on_each_pair's_order": {"agree": 12, "disagree": 2, "too_close_to_tell": 1}, "mean_difference": -0.152, "mean_absolute_difference_as_percent_of_the_mean_size": 31.2, "mean_absolute_difference_in_changes_between_members_as_percent_of_their_mean_size": 84.2}, "rev-vdW-DF2 against r²SCAN+rVV10": {"on_each_member's_sign": {"agree": 6, "disagree": 0}, "on_each_pair's_order": {"agree": 10, "disagree": 2, "too_close_to_tell": 3}, "mean_difference": 0.123, "mean_absolute_difference_as_percent_of_the_mean_size": 22.8, "mean_absolute_difference_in_changes_between_members_as_percent_of_their_mean_size": 71.1}, "ωB97M-V against r²SCAN+rVV10": {"on_each_member's_sign": {"agree": 6, "disagree": 0}, "on_each_pair's_order": {"agree": 13, "disagree": 0, "too_close_to_tell": 2}, "mean_difference": -0.0483, "mean_absolute_difference_as_percent_of_the_mean_size": 9.0, "mean_absolute_difference_in_changes_between_members_as_percent_of_their_mean_size": 11.7}, "RPBE against r²SCAN+rVV10": {"on_each_member's_sign": {"agree": 3, "disagree": 2, "too_close_to_tell": 1}, "on_each_pair's_order": {"agree": 8, "disagree": 5, "too_close_to_tell": 2}, "mean_difference": 0.62, "mean_absolute_difference_as_percent_of_the_mean_size": 114.8, "mean_absolute_difference_in_changes_between_members_as_percent_of_their_mean_size": 279.2}}}]}